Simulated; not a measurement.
{"material": "amorphous Si₂N₂O", "defect": "Ag in place of Si", "method": "These results are calculated by density functional theory, in the hybrid HSE06 unless a key names another functional. The film is modelled by 6 periodic cells, with no surface, which were chosen from 32 for a low energy, a wide gap and few dangling bonds. First the learned potential PET-MAD-S 1.6 quenched 1 from the melt at about 60 K/ps, with springs to keep hot anions from pairing; learned NEP potentials quenched 5 from the melt at about 4 K/ps and a chosen density, with springs against gas molecules, and the learned PET-MAD-S 1.6 annealed those. r²SCAN then aged each by keeping whichever of over 100 local disturbances lowered it, and r²SCAN+rVV10 relaxed it to zero stress. Plain r²SCAN then relaxed its atoms once more. Each site is a random Si atom of a cell. The film only relaxes about the defect, and isn't melted or annealed with it, so an impurity that was there during growth may be bonded otherwise. Our plane-wave PAW DFT code relaxed each charge at fixed volume and spin, first in r²SCAN (500 eV) from distorted starts and from the neighbouring charges' structures, and then in HSE06 (450 eV) from the best of those, at the k-point (¼, ¼, ¼), with Γ too for the band edges. Spin–orbit coupling and zero-point motion are left out. Charged cells have Kumagai and Oba's correction, and vertical levels that of Gake et al., both in our own code, with the film's dielectric constants from perturbation theory in r²SCAN, at Γ in one to three of its cells. A carrier that is trapped away from the defect gets a point charge of its own, even in a neutral cell. Where such a neutral has one pair and no spin, the defect's point charge is shifted by the dipole of the ions' moves. With a distant carrier the correction is rough, and can be off by more than the error stated below.", "known_error": "In our tests, mostly on vacancies, H and main-group guests in oxides and nitrides, a site's thermodynamic level in HSE06 moved by 0.05 eV in VASP at the same structures (root mean square), by 0.2 in a cell four times as large, and by 0.2 with 60% more starts, which moved a mean of six sites by 0.1. Most hardly moved, and a few by 1 eV or more. Those starts moved HSE06's vertical levels by 0.4 eV, and formation energies in both HSE06 and r²SCAN by 0.2, apart from two sites in Si₃N₄. Where we compared them, HSE06's gaps of such cells lay from about 1.5 eV under measured ones (SiO₂ and AlN) to about 1 over (Nb₂O₅), so whether a level near an edge is in a real film's gap isn't settled.", "check_against_measurements": "We found no measured level of an identified defect in an amorphous nitride. In HSE06, eleven vertical levels in amorphous oxides were 0.9 eV from measured absorption, photoemission and detrapping energies (root mean square), which misses our bar of 0.6, though an absorption also has the attraction that these leave out. The error in a change was 1.2 eV, against 2.1 for predicting none. HSE06's thermodynamic levels in two silicate glasses failed against redox potentials in melts: under 80% of pairs were in order, and changes were worse than predicting none. A melt compensates each charge and these cells don't, and the errors follow the defect's charge, by about 1 eV for each unit.", "definitions": "A level is the Fermi level at which two relaxed charges are equal in energy, whatever barrier lies between them. A vertical level keeps the atoms of its first charge, and has no attraction between electron and hole. Each method's edges are its own highest filled and lowest empty levels of the same cell with nothing added. They can be tail states, and they and the film's own traps can lie on the miscoordinated atoms that a fast quench leaves. U is the level at which a charge gains an electron less that at which it loses one. It is given only at sites where every carrier is on or beside the defect, and the spin on the Ag changes in both steps with no bond between anions made or broken, so its mean needn't be the difference of the mean levels. A carrier counts as spread if under about half of it lies in a sphere of 15 atoms' volume. So small a cell can't hold a shallow, hydrogen-like state. A state with no unpaired electron is spin-restricted. Some vertical levels' final states were also tried with two unpaired electrons, of parallel or opposed spins, and the lowest that is on or beside the defect counts. Each method has its own state of each charge, which is the lowest that it found before any correction, except that one with a spread carrier has to be 0.7 eV lower to count, and one with a carrier trapped elsewhere 0.5 eV. Charges that weren't tried can be lower, as the film itself can trap further carriers. A bond is any contact within 0.45 Å of the covalent radii's sum that no third atom bridges at over 80°. But two cations, or two anions, that have two N or O neighbours in common count as bonded only if they share a filled orbital near the gap. Formation energies have the Fermi level at the method's own valence edge, and exchange atoms with fcc Ag and Si. They leave out what the glass itself gained, where undoing the defect shows a gain. If the Ag held all the change, its formal valence would be the charge plus 4. An atom's spin or share is that in its Voronoi cell. Where a state lists contacts between the film's cations, two that have an N or O neighbour in common appear only if they share a filled orbital near the gap. A real bond can be missing from that list.", "charges_tried": ["0", "−1", "−2"], "charges_left_out_as_too_large_for_the_cell": ["−3"], "site": "2 of 6", "place_angstrom": [8.44, 8.99, 4.02], "bonds_of_the_Si_that_was_there_in_r2scan": "O at 1.61, O at 1.63, N at 1.66, N at 1.76 Å", "the_host_cells_atoms_by_number_of_bonds_in_r2scan": {"N": {"3": 44}, "O": {"2": 21, "3": 1}, "Si": {"4": 43, "5": 1}}, "structure_before_relaxing_made_from_the_r2scan_host": {"lattice_angstrom": [[11.263, -0.016, 0.034], [-0.017, 10.903, 0.056], [0.034, 0.056, 10.665]], "positions_angstrom": {"N1": [6.02, 0.72, 3.54], "N2": [8.65, 7.94, 7.77], "N3": [4.71, 7.51, 4.01], "N4": [7.74, 3.04, 8.18], "N5": [6.32, 3.41, 5.76], "N6": [2.37, 7.29, 5.45], "N7": [6.5, 10.7, 0.97], "N8": [9.62, 5.68, 1.91], "N9": [10.69, 3.6, 8.2], "N10": [6.73, 6.62, 5.93], "N11": [1.25, 10.53, 1.09], "N12": [2.36, 8.03, 0.31], "N13": [1.79, 3.39, 8.07], "N14": [4.74, 6.95, 9.86], "N15": [2.64, 7.97, 8.29], "N16": [6.69, 5.69, 8.48], "N17": [4.61, 8.49, 6.54], "N18": [7.08, 6.24, 0.83], "N19": [3.99, 10.61, 2.2], "N20": [11.16, 1.14, 9.6], "N21": [6.16, 3.87, 10.51], "N22": [10.05, 3.63, 3.53], "N23": [0.13, 8.1, 6.72], "N24": [7.45, 0.67, 6.04], "N25": [9.88, 1.01, 4.5], "N26": [3.45, 3.3, 0.99], "N27": [0.91, 2.76, 0.24], "N28": [10.05, 10.53, 7.37], "N29": [9.3, 9.41, 5.38], "N30": [0.41, 9.38, 9.29], "N31": [7.08, 8.58, 10.02], "N32": [9.05, 10.04, 9.87], "N33": [0.37, 3.45, 5.36], "N34": [3.88, 5.75, 7.33], "N35": [4.93, 4.99, 4.56], "N36": [2.87, 6.47, 2.73], "N37": [0.07, 6.18, 4.13], "N38": [4.34, 9.75, 10.13], "N39": [4.14, 2.52, 3.79], "N40": [4.3, 4.11, 8.98], "N41": [4.5, 10.82, 5.25], "N42": [9.05, 2.83, 6.14], "N43": [6.81, 9.15, 4.66], "N44": [0.33, 7.7, 1.61], "O45": [0.87, 5.58, 6.73], "O46": [2.13, 9.99, 6.81], "O47": [8.67, 4.71, 10.08], "O48": [5.34, 8.25, 1.4], "O49": [2.15, 9.01, 3.32], "O50": [10.62, 1.09, 1.84], "O51": [9.45, 7.24, 10.31], "O52": [1.65, 5.37, 0.57], "O53": [4.24, 11.06, 7.78], "O54": [6.55, 0.19, 8.98], "O55": [9.15, 7.69, 3.39], "O56": [7.66, 3.94, 2.01], "O57": [3.64, 3.22, 6.32], "O58": [5.13, 4.85, 2.14], "O59": [8.9, 5.35, 7.1], "O60": [8.79, 10.11, 2.89], "O61": [8.21, 1.54, 2.19], "O62": [2.38, 0.68, 3.57], "O63": [4.5, 1.57, 9.88], "O64": [5.68, 2.27, 1.63], "O65": [7.86, 5.13, 4.17], "O66": [1.39, 3.97, 2.74], "Si67": [9.17, 3.78, 7.54], "Si68": [4.98, 9.83, 1.1], "Si69": [5.76, 7.96, 5.31], "Si70": [3.78, 10.08, 6.59], "Si71": [7.27, 4.25, 9.29], "Si72": [7.35, 10.28, 10.2], "Si73": [10.47, 6.95, 2.75], "Si74": [2.31, 10.43, 2.49], "Si75": [4.16, 0.69, 3.67], "Si76": [7.44, 2.35, 6.53], "Si77": [3.55, 8.22, 9.74], "Si78": [7.74, 6.49, 7.34], "Si79": [1.84, 6.79, 1.35], "Si80": [8.65, 8.37, 9.45], "Si81": [8.77, 5.95, 0.44], "Si82": [2.97, 7.76, 3.92], "Si83": [6.52, 4.7, 1.21], "Si84": [4.6, 3.12, 10.29], "Si85": [6.26, 10.78, 5.0], "Si86": [4.7, 3.4, 5.12], "Si87": [1.82, 3.86, 1.15], "Si88": [3.39, 7.29, 6.86], "Si89": [8.8, 4.58, 2.96], "Si90": [10.44, 10.63, 9.03], "Si91": [3.3, 4.08, 7.65], "Si92": [0.54, 2.77, 9.19], "Si93": [6.69, 1.04, 2.08], "Si94": [9.17, 0.13, 5.87], "Si95": [4.92, 0.19, 9.16], "Si96": [4.42, 5.98, 3.3], "Si97": [4.96, 5.7, 8.7], "Si98": [6.57, 5.06, 5.15], "Si99": [0.39, 1.11, 0.57], "Si100": [9.43, 0.71, 2.86], "Si101": [6.05, 7.44, 0.16], "Si102": [0.29, 4.42, 3.88], "Si103": [0.62, 4.0, 6.96], "Si104": [0.92, 8.96, 0.34], "Si105": [0.73, 6.83, 5.68], "Si106": [1.29, 8.92, 7.8], "Si107": [9.85, 8.82, 6.84], "Si108": [4.48, 3.11, 2.29], "Si109": [10.15, 2.64, 4.91], "Ag110": [8.44, 8.99, 4.02]}}, "gap_in_hse06_ev": 4.63, "gap_in_r2scan_ev": 3.67, "levels": [{"charges": "0/−1", "above_valence_edge_in_hse06_ev": null, "below_conduction_edge_in_hse06_ev": null, "above_valence_edge_in_r2scan_ev": 0.88, "notes_on_hse06": ["Here there is no value, as our model of point charges can't reliably place the carriers of charge 0."]}, {"charges": "−1/−2", "above_valence_edge_in_hse06_ev": 3.33, "below_conduction_edge_in_hse06_ev": 1.3, "above_valence_edge_in_r2scan_ev": 2.38}], "vertical_levels": [{"from_charge": "−2", "to_charge": "−1", "above_valence_edge_in_hse06_ev": 1.36, "below_conduction_edge_in_hse06_ev": 3.27}], "states_in_hse06": [{"charge": "0", "unpaired_electrons": 1, "carriers": "some trapped elsewhere in the film", "lowest_of_the_charges_tried_at_fermi_levels": "unknown, as one charge has no reliable energy", "formation_energy_in_r2scan_ev": 8.25, "bonds_of_the_added_Ag": "O at 2.14 Å", "new_bonds_between_anions": ["N29–N43 at 1.36 Å"], "atoms_with_most_spin": [{"atom": "N29", "spin": 0.51, "from_the_added_atom_angstrom": 3.2, "bonds": "N at 1.36, Si at 1.83, Si at 1.91 Å"}, {"atom": "N43", "spin": 0.35, "from_the_added_atom_angstrom": 3.0, "bonds": "N at 1.36, Si at 1.82, Si at 1.82 Å"}], "trapped_pairs": [{"what": "two holes, in a new bond", "mainly_on": [{"atom": "N29", "from_the_added_atom_angstrom": 3.2, "bonds": "N at 1.36, Si at 1.83, Si at 1.91 Å"}, {"atom": "N43", "from_the_added_atom_angstrom": 3.0, "bonds": "N at 1.36, Si at 1.82, Si at 1.82 Å"}]}], "unpaired_electrons_tried_in_either_method": [1, 3], "starts": {"HSE06": 3, "r²SCAN": 22}, "largest_force_ev_per_angstrom": 0.025, "relaxed_positions_of_atoms_that_moved_over_0.15_angstrom": {"N1": [6.04, 0.47, 3.55], "N3": [4.85, 7.59, 4.1], "N8": [9.51, 6.0, 2.2], "N24": [7.3, 0.84, 6.15], "N25": [9.77, 0.9, 4.51], "N27": [1.04, 2.7, 0.12], "N28": [9.88, 10.46, 7.25], "N29": [8.33, 9.4, 5.61], "N33": [0.39, 3.27, 5.34], "N36": [3.07, 6.56, 2.7], "N37": [0.52, 5.83, 3.88], "N43": [7.0, 9.28, 5.39], "O45": [0.67, 5.64, 6.52], "O47": [8.7, 4.83, 10.24], "O50": [10.71, 1.23, 1.84], "O51": [9.46, 7.33, 10.45], "O52": [1.76, 5.3, 0.69], "O55": [10.63, 7.75, 4.38], "O56": [7.79, 4.02, 2.06], "O60": [9.44, 9.82, 2.62], "O61": [8.29, 1.31, 2.25], "O64": [5.86, 2.27, 1.75], "O66": [1.47, 3.57, 2.68], "Si69": [5.76, 7.95, 5.55], "Si73": [10.83, 6.92, 2.95], "Si76": [7.41, 2.47, 6.63], "Si81": [8.77, 6.08, 0.63], "Si85": [6.18, 10.89, 5.18], "Si87": [1.93, 3.74, 1.13], "Si89": [8.86, 4.66, 3.09], "Si94": [8.93, 0.2, 5.87], "Si100": [9.59, 0.47, 2.78], "Si102": [0.44, 4.15, 3.81], "Si105": [0.54, 6.92, 5.39], "Si107": [9.68, 8.75, 6.8], "Ag110": [7.63, 8.68, 2.56]}}, {"charge": "−1", "unpaired_electrons": 0, "carriers": "on or beside the defect", "lowest_of_the_charges_tried_at_fermi_levels": "unknown, as one charge has no reliable energy", "formation_energy_in_r2scan_ev": 9.13, "correction_included_in_hse06_ev": 0.11, "bonds_of_the_added_Ag": "O at 2.17, N at 2.50 Å", "new_bonds_between_anions": ["N29–N43 at 1.49 Å"], "other_minima": [{"uncorrected_energy_over_this_in_hse06_ev": 0.32, "unpaired_electrons": 0}, {"uncorrected_energy_over_this_in_hse06_ev": 1.19, "unpaired_electrons": 2}], "unpaired_electrons_tried_in_either_method": [0, 2], "starts": {"HSE06": 4, "r²SCAN": 26}, "largest_force_ev_per_angstrom": 0.024, "relaxed_positions_of_atoms_that_moved_over_0.15_angstrom": {"N1": [6.04, 0.5, 3.56], "N3": [4.83, 7.58, 4.12], "N8": [9.51, 5.99, 2.19], "N23": [-0.03, 8.13, 6.7], "N24": [7.33, 0.81, 6.14], "N25": [9.79, 0.89, 4.5], "N27": [1.05, 2.71, 0.1], "N28": [9.94, 10.48, 7.26], "N29": [8.44, 9.38, 5.59], "N33": [0.4, 3.26, 5.33], "N36": [3.06, 6.54, 2.7], "N37": [0.51, 5.81, 3.88], "N43": [6.99, 9.23, 5.3], "O45": [0.67, 5.63, 6.51], "O47": [8.69, 4.83, 10.24], "O50": [10.73, 1.27, 1.84], "O51": [9.46, 7.33, 10.46], "O52": [1.78, 5.3, 0.67], "O55": [10.67, 7.77, 4.34], "O60": [9.5, 9.85, 2.5], "O61": [8.29, 1.31, 2.25], "O64": [5.86, 2.28, 1.75], "O66": [1.47, 3.57, 2.67], "Si69": [5.79, 7.97, 5.55], "Si73": [10.84, 6.91, 2.94], "Si81": [8.76, 6.08, 0.63], "Si85": [6.21, 10.82, 5.17], "Si87": [1.93, 3.74, 1.12], "Si89": [8.85, 4.66, 3.09], "Si94": [8.95, 0.12, 5.85], "Si100": [9.62, 0.48, 2.77], "Si102": [0.43, 4.14, 3.8], "Si105": [0.53, 6.94, 5.39], "Si106": [1.15, 8.86, 7.78], "Si107": [9.62, 8.78, 6.78], "Ag110": [7.67, 8.78, 2.94]}}, {"charge": "−2", "unpaired_electrons": 1, "carriers": "on or beside the defect", "lowest_of_the_charges_tried_at_fermi_levels": "unknown, as one charge has no reliable energy", "formation_energy_in_r2scan_ev": 11.51, "correction_included_in_hse06_ev": 0.72, "bonds_of_the_added_Ag": "N at 2.06, N at 2.08, O at 2.12 Å", "atoms_with_most_spin": [{"atom": "N29", "spin": 0.36, "from_the_added_atom_angstrom": 2.1, "bonds": "Si at 1.66, Si at 1.67, Ag at 2.06 Å"}, {"atom": "Ag110", "spin": 0.31}, {"atom": "N43", "spin": 0.19, "from_the_added_atom_angstrom": 2.1, "bonds": "Si at 1.63, Si at 1.66, Ag at 2.08 Å"}], "unpaired_electrons_tried_in_either_method": [1], "starts": {"HSE06": 1, "r²SCAN": 24}, "largest_force_ev_per_angstrom": 0.025, "relaxed_positions_of_atoms_that_moved_over_0.15_angstrom": {"N8": [9.51, 6.0, 2.18], "N17": [4.44, 8.49, 6.61], "N27": [1.07, 2.71, 0.08], "N29": [9.07, 9.39, 5.44], "N33": [0.42, 3.25, 5.3], "N37": [0.53, 5.79, 3.87], "N41": [4.38, 10.92, 5.32], "N43": [6.6, 9.22, 5.07], "N44": [0.44, 7.61, 1.56], "O45": [0.65, 5.61, 6.51], "O47": [8.71, 4.83, 10.22], "O50": [10.74, 1.33, 1.83], "O55": [10.75, 7.75, 4.33], "O60": [9.59, 9.89, 2.43], "O61": [8.29, 1.3, 2.26], "O64": [5.85, 2.29, 1.72], "O66": [1.48, 3.57, 2.62], "Si69": [5.65, 7.96, 5.47], "Si73": [10.87, 6.88, 2.93], "Si81": [8.76, 6.08, 0.61], "Si85": [6.16, 10.82, 5.16], "Si87": [1.95, 3.75, 1.08], "Si88": [3.22, 7.28, 6.85], "Si89": [8.85, 4.67, 3.08], "Si100": [9.65, 0.52, 2.76], "Si102": [0.45, 4.13, 3.77], "Si105": [0.54, 6.92, 5.4], "Ag110": [8.11, 8.99, 3.65]}}]}